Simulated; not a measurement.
{"formula": "Sr2InSbS5", "space_group": "Cmc2_1", "property": "refractive index and optical absorption", "method": {"name": "r²SCAN+rVV10 by independent particles, moved to HSE06's gap, without excitons, local fields, phonons or spin–orbit coupling", "program": "dft", "known_error": "In our tests on 54 crystals with direct gaps over 1.2 eV, it missed the refractive index measured below the gap by 3% on average, while Abbe numbers were about a quarter too high, and absorption near the edge was often only half the measured."}, "notes": ["If p, d or f levels of Sb form a band edge, spin–orbit coupling mixes them, which can brighten a weak or forbidden transition, though not one that parity forbids, and can shrink the spread between polarisations.", "The onsets share the error of HSE06's gap. In our tests on 150 semiconductors to which it gave 1 to 4 eV, HSE06 missed the measured gap by 0.3 eV on average, and was up to about 1 eV too narrow in ionic ones.", "Coordinates of k are in the reciprocal axes of the conventional cell.", "The remaining notes are on the crystal's structure and ground state.", "The gap in r²SCAN+rVV10 is typically 20 to 30% too narrow, by our tests."], "structure": {"cell": {"a": 4.04, "b": 17.689, "c": 12.366}, "sites": [["Sr", "4a", 0, 0.1104, 0], ["Sr", "4a", 0, 0.1297, 0.377], ["In", "4a", 0, 0.4433, 0.2373], ["Sb", "4a", 0, 0.2195, 0.6628], ["S", "4a", 0, 0.0429, 0.624], ["S", "4a", 0, 0.2806, 0.0179], ["S", "4a", 0, 0.3125, 0.323], ["S", "4a", 0, 0.3585, 0.6849], ["S", "4a", 0, 0.4942, 0.9111]], "relaxed_in": "r²SCAN+rVV10", "starting_structure": "a calculated one from the Alexandria database"}, "values": {"refractive_index_at_long_wavelengths": 2.65, "electronic_permittivity": 7.03, "refractive_index_at_589_nm": 2.93, "refractive_index_at_589_nm_by_polarisation": {"along a": 3.06, "along b": 2.76, "along c": 2.98}, "birefringence_at_long_wavelengths": 0.19, "birefringence_at_589_nm": 0.3, "abbe_number": null, "onset_of_direct_absorption_at_1_per_μm_eV": 2.43, "onset_above_band_gap_eV": 0.52, "onset_of_direct_absorption_at_10_per_μm_eV": 2.95, "direct_absorption_at_589_nm_per_μm": 0, "efficiency_of_an_ideal_solar_cell_0.5_μm_thick_by_direct_absorption_percent": 10.3}, "ground_state": {"method": "r²SCAN+rVV10", "program": "dft", "energy_above_hull_meV_per_atom": 14, "magnetic_order": "none"}, "notes_on_the_results": {"notes": ["Every transition is moved up by 0.39 eV, which makes the least direct gap 2.42 eV, as in HSE06. The band gap in HSE06 is 1.91 eV, and without phonons nothing is absorbed between the two.", "The transition across r²SCAN+rVV10's least direct gap, at a point near k = (0, 1, 0.22), is weak: its Kane energy 2|p|²/m is 0.71 eV, as a mean over polarisations (0.00 along a, 0.00 along b and 2.1 along c). The first transition at that point whose mean Kane energy is 1 eV or more lies 1.04 eV higher.", "Some polarisation reaches 1 per μm at 2.42 eV, and at 2.63 eV all of them do, a spread of 0.22 eV. By axis, it is first reached at 2.63 eV along a, 2.47 eV along b and 2.42 eV along c.", "Up to 9 eV, the mean ε₂, smoothed, has peaks of 8.3 at 3.7 eV, 10 at 5.2 eV and 7.3 at 7.2 eV.", "The mean index rises by 0.3441 from 656 to 486 nm, for an Abbe number of 5.6, which doesn't count, since the crystal absorbs at or near those wavelengths.", "Sunlight (AM1.5G) offers 16.6 mA/cm² above the band gap of 1.91 eV, of which a film 500 nm thick on a mirror, with no reflection at its front, absorbs 7.0 by direct transitions. With only the radiative loss of a perfect absorber with that gap, a film's efficiency would be 10.3%. With so indirect a gap a real film also absorbs with a phonon's help, as silicon does, and could be far more efficient."]}, "run_times": {"this_property": ["HSE06 single point with band energies (18 atoms, 24 k-points, bands at 5 k-points): 61 s on 16 vCPUs (AMD EPYC).", "r²SCAN+rVV10 single point with independent-particle optics, 2 runs (18 atoms, 81 k-points): 34 s (1 k-point for the optics, 52 empty bands) and 5.9 min (101 empty bands) on 16 vCPUs (AMD EPYC).", "Together these used 2.0 vCPU-hours."]}}